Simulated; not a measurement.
{"material": "amorphous SiO₂/largely crystalline HfO₂ with an oxide layer of 75% La and 25% Li", "family": "dipole layers between amorphous silica and largely crystalline hafnia", "design": {"dopant": "La", "codopant": "Li", "share": 25}, "added_cations_1e14_per_cm2": {"La": 5.44, "Li": 1.81}, "method": "Learned potentials made this structure. NEP89 quenched the two films, and PET-MAD relaxed them, and then, with every mass set to 25 u, melted the middle of the stack at 5000 K, held it at 3200 K for 4.5 ps, cooled it to 1400 K in 9 ps and then to 100 K, and relaxed it. r²SCAN at 500 eV (PAW, Γ point, dipole correction) then relaxed it for up to 12 steps, towards 0.12 eV/Å. Atoms tagged 0 stayed where the potentials put them, and those tagged 2 moved as one body. The undoped stacks' and crystalline oxides' values were calculated beforehand in the DFT code, with the same PAW files. A threshold shift is the vacuum step of a blank, which is the same stack with a layer of HfO₂, less this stack's.", "check_against_measurements": "This method missed its check: for six elements, differences between mean shifts were 0.32 V off, where 0.25 was allowed and predicting no change gives 0.44. That supports a large change's direction, and not its size. The other quantities are unchecked. No measured shift was compared for Li.", "limits": "There is no silicon channel, gate metal or fixed charge, and the layer was put at the interface by hand. The potentials have no explicit long-range electrostatics. PET-MAD's energies favour large dipoles more than r²SCAN's do, so it probably exaggerates differences between layers. The slab's free faces can set its gap. The melt's height is fixed by an assumed volume for each oxide, which the added thickness mostly repeats.", "note": "This is one small glass. Its step scatters from glass to glass by 0.6 to 1.2 V, depending on the layer, so only the mean of many is a prediction. A state's shares are as the DFT code divides it among the atoms, and another division would give other shares.", "zero_of_the_shifts": "The blank only adds HfO₂ to HfO₂, which should shift nothing, yet its vacuum step lies 0.26 ± 0.05 V from that of the stack with no layer, for an unknown cause. So the zero of these shifts is unsure by about that much, and those from the blank were mostly more negative than the measured ones.", "threshold_shift_of_all_cells_V": {"mean": -0.738, "standard_error": 0.068, "cells": 127, "mean_from_the_stack_with_no_layer": -0.471}, "r2SCAN": {"vacuum_step_hafnia_less_silica_eV": -2.575, "slab_gap_eV": 0.366, "highest_filled_state_shares": {"O": 0.95, "Si": 0.05, "Hf": 0.0, "La": 0.0, "Li": 0.0}, "lowest_empty_state_shares": {"O": 0.39, "Si": 0.0, "Hf": 0.6, "La": 0.0, "Li": 0.0}, "threshold_shift_V": 1.223, "largest_force_left_eV_per_angstrom": 0.45, "dopants": {"La": {"effective_coordination_number": 5.21, "oxygen_bond_angstrom": 2.42, "share_of_its_oxygens_on_Si": 0.33, "share_of_its_oxygens_on_Hf": 0.71}, "Li": {"effective_coordination_number": 3.01, "oxygen_bond_angstrom": 1.926, "share_of_its_oxygens_on_Si": 0.17, "share_of_its_oxygens_on_Hf": 0.83}}, "Si_O_Si_bridges": 43, "oxygens_on_one_Si": 10, "O_O_bonds": 0}, "structure_from_the_learned_potentials": {"cell_angstrom": [10.5, 10.5, 29.0], "elements": "O O O O Si O O Si O Si O Si O O O O O Si Si O O Si Si Si O Si O O O Si O O O Si Si O O O Si O Si O O Si O Si O O Si O O O O O Si O O O O O O Si O Si Si O O O Si O O Si O O Hf O O O O O Hf O Hf Hf O O O Hf Hf O Hf Hf O O Hf Hf O O O O O O O O O Hf O O Hf Hf O O O O O O O Hf O O O Hf Hf Hf O Hf Hf O O O Hf O O O Hf O O O Hf O Hf O Hf O La O La Li La La O O O La O O Li O O O La O", "tags": "111010101100111010101010011111110101000001110000000000011001110011110001112212122212112122222111111122121221212212112121112111222212211221112122111111111111111111", "positions_angstrom": [[4.214, 5.357, 11.739], [8.188, 8.434, 9.886], [0.48, 1.054, 16.508], [5.884, 2.443, 5.648], [0.657, 1.435, 14.933], [0.564, 1.267, 5.563], [9.872, 2.268, 12.151], [8.22, 1.629, 8.448], [8.655, 6.061, 9.622], [5.717, 6.0, 11.491], [4.979, 0.571, 7.413], [3.121, 4.092, 7.831], [9.527, 10.459, 10.887], [0.55, 8.584, 10.148], [0.429, 7.016, 14.183], [8.508, 2.124, 5.408], [9.2, 5.706, 12.446], [9.2, 8.319, 6.025], [1.807, 8.009, 11.024], [8.0, 7.351, 5.419], [5.64, 0.915, 10.038], [5.835, 0.018, 8.666], [9.567, 8.887, 10.7], [1.862, 1.843, 8.925], [3.276, 1.653, 5.779], [4.463, 7.674, 9.228], [8.282, 1.995, 10.026], [3.29, 4.617, 9.418], [2.231, 1.153, 14.457], [3.32, 4.223, 11.002], [1.8, 3.78, 11.527], [1.102, 6.635, 11.651], [7.012, 6.582, 7.696], [8.61, 5.206, 10.978], [3.934, 6.487, 6.318], [3.129, 7.778, 10.12], [9.583, 1.3, 7.645], [5.411, 6.386, 5.623], [4.66, 1.943, 6.598], [0.157, 7.94, 5.376], [6.974, 6.236, 6.095], [9.482, 8.219, 12.224], [3.108, 1.448, 9.863], [0.332, 3.109, 11.098], [1.915, 0.639, 7.834], [9.534, 1.0, 6.041], [1.792, 3.168, 7.963], [2.84, 7.321, 5.458], [8.152, 7.243, 8.656], [7.395, 0.229, 8.26], [2.162, 9.77, 5.573], [4.149, 7.168, 7.759], [7.429, 4.682, 5.777], [3.195, 5.057, 6.543], [1.643, 8.293, 5.956], [7.576, 0.798, 12.397], [5.564, 6.809, 10.085], [9.048, 9.944, 5.774], [7.467, 2.858, 7.69], [7.563, 3.736, 15.525], [4.279, 2.929, 11.486], [8.749, 1.255, 11.419], [4.41, 3.12, 7.687], [1.981, 0.748, 6.188], [4.346, 1.413, 10.853], [0.654, 2.02, 9.958], [5.306, 9.077, 9.127], [2.248, 8.881, 12.308], [7.337, 3.072, 6.082], [9.196, 7.953, 7.628], [1.437, 8.235, 7.552], [10.346, 6.867, 12.695], [3.889, 9.252, 15.691], [0.687, 5.844, 19.602], [2.215, 0.553, 23.196], [0.462, 6.952, 23.62], [5.769, 3.278, 17.863], [2.218, 9.8, 21.612], [7.517, 0.617, 19.396], [5.716, 9.807, 21.608], [9.214, 0.554, 23.194], [5.715, 7.28, 21.809], [9.074, 9.936, 19.534], [5.715, 0.557, 23.193], [6.565, 9.494, 14.546], [0.315, 2.994, 14.741], [5.715, 2.03, 21.803], [7.483, 2.615, 17.108], [7.466, 8.394, 22.092], [7.466, 4.512, 23.565], [5.715, 5.806, 23.197], [0.466, 3.139, 22.094], [3.966, 4.511, 23.569], [0.527, 3.301, 19.962], [7.518, 7.38, 17.881], [0.784, 2.108, 18.162], [5.064, 0.594, 18.006], [3.618, 3.868, 14.2], [1.53, 6.516, 16.974], [2.502, 1.21, 18.7], [0.465, 4.509, 23.565], [9.216, 7.275, 21.799], [0.159, 0.591, 19.374], [7.468, 6.954, 23.619], [7.451, 8.486, 19.88], [7.466, 3.144, 22.091], [2.215, 7.272, 21.806], [9.26, 8.771, 17.789], [3.964, 8.392, 22.096], [9.383, 4.509, 19.482], [7.465, 9.762, 23.567], [0.464, 9.759, 23.563], [7.491, 3.885, 19.917], [2.215, 2.022, 21.805], [7.524, 0.737, 16.43], [3.952, 9.027, 19.831], [3.963, 6.952, 23.624], [5.575, 4.544, 19.389], [9.216, 2.026, 21.805], [4.091, 6.112, 15.737], [3.955, 3.343, 19.967], [2.304, 4.616, 19.485], [3.964, 3.143, 22.094], [3.864, 2.04, 13.776], [3.831, 5.827, 19.254], [2.069, 9.977, 19.491], [2.215, 5.803, 23.198], [5.714, 4.558, 21.61], [3.964, 1.702, 23.62], [3.966, 9.761, 23.569], [5.478, 10.373, 16.148], [7.464, 1.704, 23.618], [9.213, 9.803, 21.609], [0.39, 8.598, 20.007], [5.844, 9.942, 19.401], [9.216, 4.552, 21.608], [0.465, 1.701, 23.623], [9.067, 6.137, 18.34], [0.354, 7.365, 18.307], [1.828, 8.833, 17.908], [9.215, 5.805, 23.192], [9.303, 3.102, 17.966], [0.466, 8.389, 22.091], [2.217, 4.551, 21.613], [6.131, 5.645, 15.042], [6.041, 8.82, 17.648], [8.7, 9.516, 15.411], [4.128, 2.136, 18.374], [6.197, 9.447, 12.4], [3.836, 7.488, 17.53], [4.329, 0.569, 12.235], [10.442, 0.114, 14.262], [1.946, 3.744, 17.668], [1.955, 9.075, 14.487], [7.649, 7.248, 15.922], [9.783, 4.181, 10.548], [9.045, 3.411, 14.314], [5.106, 1.527, 15.11], [6.15, 6.002, 18.086], [7.004, 4.941, 11.306], [1.967, 4.895, 15.417], [6.037, 6.947, 12.753]]}, "structure_after_r2SCAN": {"cell_angstrom": [10.5, 10.5, 29.0], "elements": "O O O O Si O O Si O Si O Si O O O O O Si Si O O Si Si Si O Si O O O Si O O O Si Si O O O Si O Si O O Si O Si O O Si O O O O O Si O O O O O O Si O Si Si O O O Si O O Si O O Hf O O O O O Hf O Hf Hf O O O Hf Hf O Hf Hf O O Hf Hf O O O O O O O O O Hf O O Hf Hf O O O O O O O Hf O O O Hf Hf Hf O Hf Hf O O O Hf O O O Hf O O O Hf O Hf O Hf O La O La Li La La O O O La O O Li O O O La O", "tags": "111010101100111010101010011111110101000001110000000000011001110011110001112212122212112122222111111122121221212212112121112111222212211221112122111111111111111111", "positions_angstrom": [[4.212, 5.428, 11.686], [8.126, 8.451, 9.884], [0.155, 1.534, 16.134], [5.884, 2.443, 5.648], [0.561, 1.87, 14.599], [0.564, 1.267, 5.563], [9.934, 2.204, 12.073], [8.22, 1.629, 8.448], [8.66, 6.086, 9.651], [5.718, 6.05, 11.456], [4.979, 0.571, 7.413], [3.121, 4.092, 7.831], [9.736, 10.479, 10.576], [0.442, 8.299, 10.019], [0.313, 7.312, 14.252], [8.508, 2.124, 5.408], [9.164, 5.896, 12.494], [9.2, 8.319, 6.025], [1.757, 8.011, 10.933], [8.0, 7.351, 5.419], [5.643, 0.92, 10.049], [5.835, 0.018, 8.666], [9.567, 8.898, 10.582], [1.862, 1.843, 8.925], [3.276, 1.653, 5.779], [4.43, 7.673, 9.211], [8.279, 1.987, 10.031], [3.295, 4.674, 9.38], [2.178, 1.616, 14.298], [3.333, 4.302, 10.943], [1.853, 3.809, 11.528], [1.14, 6.734, 11.842], [7.012, 6.582, 7.696], [8.609, 5.294, 11.042], [3.934, 6.487, 6.318], [3.125, 7.679, 10.144], [9.583, 1.3, 7.645], [5.411, 6.386, 5.623], [4.66, 1.943, 6.598], [0.157, 7.94, 5.376], [6.974, 6.236, 6.095], [9.49, 8.408, 12.19], [3.1, 1.484, 9.88], [0.36, 3.153, 11.109], [1.915, 0.639, 7.834], [9.534, 1.0, 6.041], [1.792, 3.168, 7.963], [2.84, 7.321, 5.458], [8.152, 7.243, 8.656], [7.395, 0.229, 8.26], [2.162, 9.77, 5.573], [4.149, 7.168, 7.759], [7.429, 4.682, 5.777], [3.195, 5.057, 6.543], [1.643, 8.293, 5.956], [7.854, 0.477, 12.315], [5.587, 6.846, 10.046], [9.048, 9.944, 5.774], [7.467, 2.858, 7.69], [7.442, 3.992, 15.378], [4.328, 3.02, 11.42], [8.904, 1.156, 11.308], [4.41, 3.12, 7.687], [1.981, 0.748, 6.188], [4.349, 1.467, 10.839], [0.652, 2.121, 9.923], [5.249, 9.109, 9.174], [2.136, 9.132, 12.019], [7.337, 3.072, 6.082], [9.196, 7.953, 7.628], [1.437, 8.235, 7.552], [10.297, 7.066, 12.745], [3.727, 9.798, 15.47], [0.316, 6.339, 19.356], [2.009, 1.096, 22.681], [0.256, 7.494, 23.105], [5.478, 3.938, 17.272], [2.012, 10.342, 21.096], [7.446, 1.21, 18.829], [5.51, 10.35, 21.093], [9.008, 1.097, 22.679], [5.509, 7.823, 21.294], [8.929, 10.434, 19.0], [5.509, 1.1, 22.677], [6.306, 9.791, 14.189], [0.264, 3.438, 14.348], [5.509, 2.573, 21.287], [7.186, 2.822, 16.933], [7.26, 8.936, 21.577], [7.26, 5.054, 23.05], [5.509, 6.349, 22.682], [0.261, 3.682, 21.579], [3.76, 5.053, 23.053], [0.372, 3.83, 19.448], [7.366, 7.873, 17.336], [0.627, 2.556, 17.751], [5.18, 1.315, 17.55], [3.713, 4.261, 14.138], [1.599, 6.576, 17.213], [2.37, 1.549, 18.084], [0.259, 5.052, 23.05], [9.01, 7.818, 21.284], [0.055, 1.062, 19.011], [7.262, 7.496, 23.104], [7.288, 9.09, 19.42], [7.26, 3.686, 21.576], [2.009, 7.815, 21.29], [9.091, 9.201, 17.312], [3.758, 8.934, 21.58], [9.147, 4.939, 18.984], [7.26, 10.304, 23.052], [0.258, 10.302, 23.047], [7.24, 4.304, 19.398], [2.009, 2.565, 21.289], [7.463, 1.042, 15.993], [3.796, 9.597, 19.298], [3.757, 7.495, 23.109], [5.317, 5.059, 18.909], [9.01, 2.568, 21.289], [3.74, 6.713, 15.337], [3.707, 3.877, 19.436], [2.044, 5.278, 18.891], [3.759, 3.686, 21.578], [3.82, 2.435, 13.577], [3.703, 6.398, 19.016], [1.885, 10.407, 18.94], [2.009, 6.346, 22.682], [5.509, 5.101, 21.095], [3.759, 2.245, 23.105], [3.761, 10.304, 23.054], [5.418, 10.784, 15.727], [7.258, 2.247, 23.102], [9.007, 10.346, 21.094], [0.18, 9.066, 19.504], [5.711, 10.521, 18.936], [9.01, 5.095, 21.092], [0.259, 2.243, 23.108], [8.865, 6.548, 17.806], [0.136, 7.755, 17.95], [1.579, 9.194, 17.373], [9.009, 6.348, 22.676], [9.092, 3.443, 17.6], [0.26, 8.932, 21.576], [2.011, 5.094, 21.097], [5.808, 5.689, 15.045], [5.871, 9.342, 17.263], [8.557, 9.946, 14.762], [3.858, 2.707, 17.778], [6.088, 9.394, 12.063], [3.72, 7.974, 17.224], [4.294, 0.688, 12.243], [10.487, 0.479, 13.917], [1.893, 4.046, 17.213], [1.913, 9.514, 14.192], [7.445, 7.628, 15.46], [9.804, 4.271, 10.701], [8.974, 4.007, 14.337], [5.15, 2.023, 14.823], [5.913, 6.548, 17.59], [7.007, 4.993, 11.344], [1.9, 5.328, 15.121], [5.988, 7.039, 12.688]]}, "run_times": ["melt and quench of 2 cells with the learned potential PET-MAD, 64 runs (162 atoms): 2,010 to 5,324 s each on 4 vCPUs (AMD EPYC, Intel Xeon).", "r²SCAN relaxation, 127 runs (162 atoms): 122 to 1,111 s each on 16 vCPUs (AMD EPYC, Intel Xeon).", "HSE06 single point, 4 runs (162 atoms): 418 to 564 s each on 16 vCPUs (AMD EPYC)."]}